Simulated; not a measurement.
{"formula": "Nb3B2", "space_group": "P4/mbm", "property": "dilute substitutional solute", "of": {"solute": "Zr", "on_the_site_of": "Nb"}, "method": {"name": "r²SCAN supercell, relaxed in a fixed cell and corrected for its strain", "program": "dft", "known_error": "In pure non-magnetic metals, plain r²SCAN missed 22 measured heats of solution by 0.13 eV on average and up to 0.5, 32 changes of volume by 0.6 Å³ and up to 3.8, with transition metals' the worst, and 18 bindings with a vacancy by 0.07 eV and up to 0.2, and all three heats at saturation were 0.3 to 0.7 eV too high; no compound was checked."}, "notes": ["One atom of Zr took the place of one of Nb in a supercell of 60 atoms that repeats every 9.4 Å, and the atoms were relaxed in the fixed cell. Each of two unlike sites was calculated.", "No site between the atoms was calculated. Each relaxation kept its starting symmetry, so a lower form with less would have been missed. Zero-point motion and the entropy of vibrations are left out.", "An element's sites are numbered in the order in which the structure lists them."], "structure": {"cell": {"a": 6.206, "c": 3.296}, "sites": [["Nb", "2a", 0, 0, 0], ["Nb", "4h", 0.1784, 0.6784, 0.5], ["B", "4g", 0.3946, 0.8946, 0]], "relaxed_in": "r²SCAN", "starting_structure": "a calculated one from the Materials Project"}, "values": {"replaces": "Nb", "site": ["Nb", "4h", 0.1784, 0.6784, 0.5], "heat_of_solution_from_its_element_eV": 0.28, "chemical_potential_of_the_replaced_atom_for_that_heat_from_its_element_eV": -0.16, "heat_of_solution_at_saturation_eV": 0.31, "change_of_volume_Å3_per_solute_atom": 3.4}, "ground_state": {"method": "r²SCAN", "program": "dft", "energy_above_hull_meV_per_atom": 0, "magnetic_order": "none"}, "notes_on_the_results": {"notes": ["Its heat of solution on Nb2 is 0.28 eV, counted from ω-Zr (space group P6/mmm, lower in r²SCAN than its usual form). That is for the growth of the host that favours the solute most, with a chemical potential, counted from the element at 0 K, of −0.16 eV for Nb, in equilibrium with solid NbB from the Materials Project. It would be 0.57 eV on Nb1. At saturation the heat on Nb2 is 0.31 eV, with chemical potentials, counted from the elements at 0 K, of 0.00 eV for Zr and −0.13 eV for Nb, in equilibrium with elemental Zr and solid ZrB₂ from the Materials Project. The higher that is, the less dissolves there. The other elements' sites weren't calculated, and may be cheaper.", "Relaxing moves the nearest atoms: 6 B by 0.03 Å outwards on average; 4 Nb by 0.02 Å outwards on average. By the cell's stress and the host's bulk modulus, each atom of Zr would swell the crystal by 3.4 Å³, or 27% of a mean atom's volume. The Zr has next to no moment."]}, "run_times": {"this_property": ["Choice of a supercell: 2 s on 16 vCPUs (AMD EPYC).", "r²SCAN single point, 7 runs: from 25 s (10 atoms, 1,080 k-points) to 6.7 min (60 atoms, 180 k-points) on 16 vCPUs (AMD EPYC), summing to 12 min.", "r²SCAN relaxation in a fixed cell, 4 runs (60 atoms, 24 k-points): from 26 s (4 steps) to 2.5 min (5 steps) on 16 vCPUs, summing to 4.8 min.", "Together these used 4.5 vCPU-hours.", "Its runs, timed or not, include those on the perfect crystal, but not any shared ones behind its elements' energies and its competing phases."]}}